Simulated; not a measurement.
{"formula": "PbBi2MgO6", "space_group": "R3", "property": "Bader charges", "method": {"name": "r²SCAN, with Bader's analysis of the density", "program": "our DFT code", "known_error": "In our tests on over 100 crystals, our DFT code's and VASP's mean charges of an element differed by 0.01 e in the median, and by about 0.3 e at most, in perchlorates, where our DFT code's match a calculation with all the electrons."}, "notes": ["Sites are numbered by element in the order of the structure's list, and are given only where an element's atoms differ by 0.05 e or more.", "A Bader charge is not an oxidation state: in a salt it's usually smaller, and in an alloy it also counts how the atoms share the space.", "Our own script averages the atoms' charges, and gives any maximum of the density on a bond between two like atoms of a non-metal or metalloid to those atoms.", "The values leave out spin–orbit coupling.", "The remaining notes are on the crystal's structure and ground state.", "The gap in r²SCAN is typically 20 to 30% too narrow, by our tests."], "structure": {"cell": {"a": 5.811, "c": 14.484}, "sites": [["Pb", "3a", 0, 0, 0], ["Bi", "3a", 0, 0, 0.2159], ["Bi", "3a", 0, 0, 0.7186], ["Mg", "3a", 0, 0, 0.5006], ["O", "9b", 0.0273, 0.6016, 0.7743], ["O", "9b", 0.0371, 0.4333, 0.2715]], "relaxed_in": "r²SCAN", "starting_structure": "a calculated one from the Alexandria database"}, "values": {"mean_charges_e": {"Pb": 2.09, "Bi": 1.91, "Mg": 1.76, "O": -1.28}, "charges_of_unlike_sites_e": {"O1": -1.31, "O2": -1.25}, "mean_basin_volumes_Å3": {"Pb": 14.0, "Bi": 19.0, "Mg": 4.9, "O": 14.0}}, "ground_state": {"method": "r²SCAN", "program": "our DFT code", "energy_above_hull_meV_per_atom": 32, "magnetic_order": "none"}, "run_times": {"this_property": ["Our DFT code, r²SCAN single point with Bader charges (10 atoms, 320 k-points): 35 s on 4 vCPUs (Intel Xeon)."]}}